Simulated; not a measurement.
{"formula": "K4U3NbO12", "space_group": "Im-3m", "property": "band gap", "method": {"name": "HSE06, without phonons or spin–orbit coupling", "program": "dft", "known_error": "We have no test on such magnets, and in our tests on four magnetic dioxides of actinides HSE06 missed the measured gap by 0.3 eV on average."}, "notes": ["Spin–orbit coupling, which is left out, splits a partly filled f shell, and may change this gap markedly.", "The remaining notes are on the crystal's structure and ground state.", "The ground state's moments on uranium are the spins alone, without the orbital moments that spin–orbit coupling brings. The real moments on uranium, and their order, may be quite different, or they may vanish.", "r²SCAN+U can choose the wrong magnetic order, or give one to a crystal that really has none."], "caution": "The crystal's structure or ground state is in some doubt; see the notes after the results.", "values": {"band_gap_eV": 3.61, "gap_type": null, "least_direct_gap_eV": null, "band_gap_with_spin_orbit_eV": null, "sizes_of_the_largest_moments_within_atomic_spheres_μB": {"U": 0.88}}, "structure": {"cell": {"a": 8.464}, "sites": [["K", "8c", 0.25, 0.25, 0.25], ["U", "6b", 0, 0.5, 0.5], ["Nb", "2a", 0, 0, 0], ["O", "12d", 0.25, 0, 0.5], ["O", "12e", 0.2391, 0, 0]], "relaxed_in": "r²SCAN+U (U = 1 eV on uranium)", "starting_structure": "a calculated one from the Alexandria database"}, "ground_state": {"method": "r²SCAN+U", "program": "dft", "energy_above_hull_meV_per_atom": 22, "band_gap_eV": 2.46, "band_gap_with_spin_orbit_eV": 2.09, "magnetic_order": "antiferromagnetic"}, "notes_on_the_results": {"notes": ["Whether the gap is direct is left open, since the calculated cell, of 40 atoms, is nearly 8 copies of a smaller one, whose bands it folds together.", "HSE06 with spin–orbit coupling isn't set up here for magnets. The change that the coupling makes in r²SCAN+U would leave a gap of 3.24 eV, but what it does to this partly filled shell there needn't hold in HSE06.", "The remaining notes are on the crystal's structure and ground state.", "The ground state's band edges weren't searched for again with spin–orbit coupling, so its gap with that may be too wide."]}, "run_times": {"this_property": ["HSE06 single point with band energies, 2 runs (40 atoms, 3×3×3 k-mesh, bands at 4 k-points, spin-polarised): 7.4 to 9.1 min each on 32 vCPUs (Intel Xeon).", "PBEsol+U single point, 2 runs (40 atoms, 4 k-points, spin-polarised): 38 to 42 s each on 4 vCPUs (Intel Xeon).", "PBEsol+U search for the lowest filling of the orbitals (40 atoms, 4 k-points, spin-polarised, light settings): 88 s on 4 vCPUs (Intel Xeon).", "Together these used 9.0 vCPU-hours."]}}